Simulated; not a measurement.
{"material": "amorphous SiO₂/largely crystalline HfO₂ with an oxide layer of 75% Dy and 25% La", "family": "dipole layers between amorphous silica and largely crystalline hafnia", "design": {"dopant": "La", "codopant": "Dy", "share": 75}, "added_cations_1e14_per_cm2": {"Dy": 5.44, "La": 1.81}, "method": "Learned potentials made this structure. NEP89 quenched the two films, and PET-MAD relaxed them, and then, with every mass set to 25 u, melted the middle of the stack at 5000 K, held it at 3200 K for 4.5 ps, cooled it to 1400 K in 9 ps and then to 100 K, and relaxed it. r²SCAN in our DFT code at 500 eV (PAW, Γ point, dipole correction) then relaxed it for up to 12 steps, towards 0.12 eV/Å. Atoms tagged 0 stayed where the potentials put them, and those tagged 2 moved as one body. The undoped stacks' and crystalline oxides' values were calculated beforehand in our DFT code, with the same PAW files. A threshold shift is the vacuum step of a blank, which is the same stack with a layer of HfO₂, less this stack's. The learned potential is poor for open 4f shells, so it melted Y in place of Dy, and only the DFT relaxation tells the two apart. There Dy is trivalent, with its 4f electrons held in the core, so their levels are left out of the gap.", "check_against_measurements": "This method missed its check: for six elements, differences between mean shifts were 0.32 V off, where 0.25 was allowed and predicting no change gives 0.44. That supports a large change's direction, and not its size. The other quantities are unchecked. Measured with Dy alone, in other stacks: about −0.25 V from a 1 nm cap, of which an unknown share reached the interface (Van Elshocht et al., Journal of Vacuum Science and Technology B 27, 209, 2009).", "limits": "There is no silicon channel, gate metal or fixed charge, and the layer was put at the interface by hand. The potentials have no explicit long-range electrostatics. PET-MAD's energies favour large dipoles more than r²SCAN's do, so it probably exaggerates differences between layers. The slab's free faces can set its gap. The melt's height is fixed by an assumed volume for each oxide, which the added thickness mostly repeats.", "note": "This is one small glass. Its step scatters from glass to glass by 0.6 to 1.2 V, depending on the layer, so only the mean of many is a prediction. A state's shares are as our DFT code divides it among the atoms, and another division would give other shares.", "caution": "Some of these results are doubtful; see the notes after them.", "zero_of_the_shifts": "The blank only adds HfO₂ to HfO₂, which should shift nothing, yet its vacuum step lies 0.26 ± 0.05 V from that of the stack with no layer, for an unknown cause. So the zero of these shifts is unsure by about that much, and those from the blank were mostly more negative than the measured ones.", "threshold_shift_of_all_cells_V": {"mean": -0.403, "standard_error": 0.076, "cells": 128, "mean_from_the_stack_with_no_layer": -0.138}, "r2SCAN": {"vacuum_step_hafnia_less_silica_eV": 0.745, "slab_gap_eV": 3.453, "highest_filled_state_shares": {"O": 0.95, "Si": 0.0, "Hf": 0.05, "Dy": 0.0, "La": 0.0}, "lowest_empty_state_shares": {"O": 0.68, "Si": 0.26, "Hf": 0.0, "Dy": 0.04, "La": 0.01}, "threshold_shift_V": -2.42, "largest_force_left_eV_per_angstrom": 0.076, "dopants": {"Dy": {"effective_coordination_number": 5.62, "oxygen_bond_angstrom": 2.283, "share_of_its_oxygens_on_Si": 0.41, "share_of_its_oxygens_on_Hf": 0.67}, "La": {"effective_coordination_number": 4.8, "oxygen_bond_angstrom": 2.436, "share_of_its_oxygens_on_Si": 0.45, "share_of_its_oxygens_on_Hf": 0.55}}, "Si_O_Si_bridges": 44, "oxygens_on_one_Si": 9, "O_O_bonds": 0}, "structure_from_the_learned_potentials": {"cell_angstrom": [10.5, 10.5, 29.0], "elements": "O O O Si O O O Si Si Si O O O O Si O O O O O O O O O O Si Si O O O Si Si O Si O O Si O O O Si Si Si O Si O O Si O O O O O O O O Si O Si O O Si Si O Si O Si Si O Si O O O Hf O O Hf O O Hf O O O Hf O O Hf Hf Hf O O Hf Hf O O O Hf Hf O O O O O O O Hf O Hf Hf Hf O O O O O O O Hf O O Hf O O Hf O Hf O O O Hf Hf O Hf O O O O O O O O Hf Hf O Dy O O O O O Dy La O Dy O Dy Dy O O O La O Dy O", "tags": "10011101101011011000001010011010111000100000101001110010001011000011011122122111111212222111221121222212211112121222111122112111111121211222212111111111111111111111", "positions_angstrom": [[7.275, 6.897, 14.176], [8.244, 7.063, 5.147], [1.873, 1.411, 6.966], [4.826, 4.787, 11.824], [4.055, 6.183, 12.043], [2.315, 6.208, 10.132], [1.326, 9.439, 7.235], [7.116, 6.547, 10.903], [9.784, 2.556, 9.649], [7.905, 9.722, 8.442], [9.812, 7.455, 13.797], [9.821, 8.393, 6.425], [6.307, 7.925, 11.229], [1.771, 2.404, 13.358], [4.308, 3.884, 6.355], [2.316, 0.505, 11.767], [6.586, 0.747, 11.845], [9.495, 9.501, 8.772], [7.973, 9.884, 5.232], [5.726, 4.216, 5.632], [7.394, 2.097, 5.499], [3.8, 10.243, 7.46], [10.386, 0.856, 12.893], [7.485, 3.846, 7.548], [7.533, 6.036, 9.383], [7.238, 3.66, 5.936], [0.405, 1.994, 6.715], [0.499, 2.385, 10.767], [6.109, 2.391, 9.623], [1.698, 5.361, 7.702], [6.081, 9.393, 12.23], [2.68, 9.256, 8.083], [4.25, 3.939, 10.559], [3.023, 9.655, 11.161], [8.529, 1.73, 10.343], [7.784, 0.582, 7.561], [1.443, 4.853, 6.171], [3.001, 4.612, 5.661], [5.508, 9.509, 13.763], [8.394, 4.509, 5.157], [8.338, 4.94, 8.406], [3.43, 1.327, 7.356], [1.965, 6.646, 8.641], [0.536, 7.417, 8.698], [8.278, 7.704, 13.203], [4.382, 4.26, 7.959], [9.298, 4.122, 9.489], [0.031, 8.687, 7.828], [7.431, 8.528, 7.404], [2.494, 9.66, 9.627], [4.609, 9.8, 11.385], [7.806, 9.191, 12.782], [0.649, 3.451, 6.079], [0.347, 5.81, 5.368], [6.976, 10.157, 9.672], [4.195, 2.248, 6.268], [9.213, 5.822, 5.683], [9.158, 5.789, 7.31], [6.969, 1.18, 10.301], [9.852, 1.128, 5.835], [2.457, 8.281, 11.824], [1.11, 1.572, 12.113], [8.248, 0.815, 6.008], [3.086, 7.684, 8.022], [8.273, 8.459, 5.988], [10.147, 2.132, 8.111], [2.553, 6.665, 11.681], [4.692, 3.174, 9.216], [3.798, 1.894, 8.828], [10.405, 8.2, 15.204], [1.594, 5.855, 12.657], [6.364, 5.249, 11.537], [9.072, 0.971, 21.577], [5.148, 9.808, 22.278], [2.87, 0.578, 15.363], [3.874, 2.665, 23.476], [5.347, 6.128, 21.965], [5.197, 9.509, 20.075], [0.07, 10.33, 19.5], [0.886, 1.454, 18.472], [4.508, 8.51, 17.272], [9.406, 7.842, 21.169], [1.224, 2.605, 16.323], [2.768, 7.691, 23.222], [4.758, 6.163, 19.346], [0.98, 4.341, 21.782], [5.241, 2.595, 21.935], [7.701, 0.928, 23.114], [0.31, 6.337, 21.765], [0.93, 7.333, 16.145], [0.363, 0.078, 16.892], [9.332, 9.611, 17.872], [2.527, 4.344, 23.085], [3.328, 9.646, 23.671], [8.803, 3.724, 21.327], [7.01, 6.91, 20.956], [10.409, 2.539, 22.042], [0.829, 0.988, 14.964], [5.947, 8.076, 22.767], [6.796, 5.916, 23.463], [3.734, 4.248, 21.44], [6.262, 4.314, 21.558], [9.912, 5.746, 19.935], [8.662, 9.449, 23.076], [1.073, 8.286, 22.312], [9.843, 3.606, 16.178], [9.462, 2.217, 17.748], [6.66, 0.255, 19.295], [9.0, 3.602, 19.301], [7.922, 7.55, 22.637], [9.833, 7.76, 18.299], [9.07, 2.598, 23.595], [6.562, 2.037, 14.611], [1.396, 2.674, 23.648], [1.498, 6.099, 23.526], [1.052, 0.682, 22.107], [8.082, 9.368, 19.602], [8.308, 6.995, 19.447], [9.022, 8.676, 15.917], [7.482, 10.251, 17.329], [10.159, 9.778, 21.514], [3.801, 7.718, 21.564], [7.002, 7.22, 17.838], [3.208, 4.618, 19.382], [6.085, 10.485, 23.853], [6.06, 5.326, 17.795], [0.858, 9.423, 14.704], [0.151, 2.574, 19.995], [10.221, 4.728, 17.75], [4.043, 8.074, 19.189], [3.756, 2.038, 17.406], [7.596, 5.059, 19.03], [7.834, 4.242, 22.961], [4.811, 3.776, 18.257], [6.365, 0.867, 21.549], [7.439, 2.111, 19.196], [2.484, 5.358, 17.556], [6.595, 2.68, 23.444], [9.226, 5.974, 22.973], [3.751, 0.869, 21.6], [3.952, 5.956, 23.484], [0.868, 6.406, 18.342], [2.627, 1.064, 23.246], [4.037, 3.015, 15.659], [10.058, 5.251, 12.913], [9.359, 1.776, 15.185], [7.67, 4.061, 16.395], [5.515, 5.892, 15.942], [0.25, 4.754, 14.84], [5.413, 1.081, 17.771], [6.63, 4.561, 14.462], [2.566, 4.714, 15.301], [2.651, 0.455, 18.058], [7.29, 1.853, 16.722], [2.169, 8.151, 18.583], [8.289, 1.652, 13.267], [2.422, 9.252, 16.646], [1.922, 6.044, 20.071], [4.832, 3.922, 13.171], [8.436, 3.821, 13.261], [4.392, 1.435, 13.841], [8.5, 6.732, 11.822], [6.402, 8.138, 15.992], [2.496, 2.823, 18.864]]}, "structure_after_r2SCAN": {"cell_angstrom": [10.5, 10.5, 29.0], "elements": "O O O Si O O O Si Si Si O O O O Si O O O O O O O O O O Si Si O O O Si Si O Si O O Si O O O Si Si Si O Si O O Si O O O O O O O O Si O Si O O Si Si O Si O Si Si O Si O O O Hf O O Hf O O Hf O O O Hf O O Hf Hf Hf O O Hf Hf O O O Hf Hf O O O O O O O Hf O Hf Hf Hf O O O O O O O Hf O O Hf O O Hf O Hf O O O Hf Hf O Hf O O O O O O O O Hf Hf O Dy O O O O O Dy La O Dy O Dy Dy O O O La O Dy O", "tags": "10011101101011011000001010011010111000100000101001110010001011000011011122122111111212222111221121222212211112121222111122112111111121211222212111111111111111111111", "positions_angstrom": [[7.246, 6.854, 13.974], [8.244, 7.063, 5.147], [1.873, 1.411, 6.966], [4.767, 4.845, 11.74], [4.098, 6.3, 11.899], [2.258, 6.209, 10.136], [1.326, 9.439, 7.235], [7.064, 6.515, 10.806], [9.762, 2.571, 9.626], [7.905, 9.722, 8.442], [9.818, 7.398, 13.532], [9.821, 8.393, 6.425], [6.25, 7.888, 11.076], [1.773, 2.536, 13.178], [4.308, 3.884, 6.355], [2.369, 0.573, 11.693], [6.52, 0.744, 11.769], [9.495, 9.501, 8.772], [7.973, 9.884, 5.232], [5.726, 4.216, 5.632], [7.394, 2.097, 5.499], [3.8, 10.243, 7.46], [10.409, 0.875, 12.712], [7.485, 3.846, 7.548], [7.457, 6.012, 9.286], [7.238, 3.66, 5.936], [0.405, 1.994, 6.715], [0.515, 2.438, 10.666], [6.099, 2.422, 9.596], [1.698, 5.361, 7.702], [6.059, 9.314, 12.128], [2.68, 9.256, 8.083], [4.176, 3.968, 10.505], [3.008, 9.679, 11.128], [8.506, 1.729, 10.294], [7.784, 0.582, 7.561], [1.443, 4.853, 6.171], [3.001, 4.612, 5.661], [5.493, 9.37, 13.656], [8.394, 4.509, 5.157], [8.338, 4.94, 8.406], [3.43, 1.327, 7.356], [1.965, 6.646, 8.641], [0.536, 7.417, 8.698], [8.262, 7.665, 13.035], [4.382, 4.26, 7.959], [9.292, 4.14, 9.482], [0.031, 8.687, 7.828], [7.431, 8.528, 7.404], [2.451, 9.675, 9.606], [4.598, 9.762, 11.294], [7.781, 9.147, 12.572], [0.649, 3.451, 6.079], [0.347, 5.81, 5.368], [6.943, 10.162, 9.63], [4.195, 2.248, 6.268], [9.213, 5.822, 5.683], [9.158, 5.789, 7.31], [6.933, 1.184, 10.258], [9.852, 1.128, 5.835], [2.411, 8.329, 11.802], [1.136, 1.636, 12.005], [8.248, 0.815, 6.008], [3.086, 7.684, 8.022], [8.273, 8.459, 5.988], [10.147, 2.132, 8.111], [2.559, 6.721, 11.662], [4.676, 3.184, 9.208], [3.798, 1.894, 8.828], [10.38, 8.162, 14.932], [1.679, 5.872, 12.669], [6.329, 5.209, 11.454], [8.869, 0.906, 21.246], [4.946, 9.743, 21.947], [2.793, 0.559, 15.152], [3.672, 2.6, 23.144], [5.145, 6.063, 21.634], [5.005, 9.443, 19.75], [-0.141, 10.257, 19.178], [0.722, 1.387, 18.198], [4.342, 8.402, 17.01], [9.203, 7.784, 20.83], [1.1, 2.508, 16.121], [2.565, 7.626, 22.891], [4.583, 6.098, 19.056], [0.777, 4.276, 21.451], [5.039, 2.53, 21.604], [7.499, 0.863, 22.782], [0.108, 6.272, 21.434], [0.869, 7.289, 15.886], [0.238, -0.006, 16.605], [9.162, 9.534, 17.546], [2.325, 4.279, 22.754], [3.126, 9.581, 23.339], [8.598, 3.655, 20.995], [6.816, 6.833, 20.622], [10.207, 2.474, 21.711], [0.735, 0.916, 14.793], [5.745, 8.012, 22.436], [6.594, 5.851, 23.131], [3.532, 4.183, 21.108], [6.06, 4.249, 21.227], [9.714, 5.678, 19.615], [8.459, 9.384, 22.744], [0.871, 8.221, 21.981], [9.743, 3.556, 15.91], [9.294, 2.145, 17.45], [6.461, 0.176, 18.966], [8.815, 3.543, 18.992], [7.72, 7.485, 22.306], [9.654, 7.681, 17.956], [8.868, 2.533, 23.264], [6.495, 2.105, 14.325], [1.194, 2.609, 23.316], [1.296, 6.035, 23.195], [0.849, 0.617, 21.776], [7.878, 9.285, 19.238], [8.125, 6.929, 19.125], [8.975, 8.649, 15.572], [7.306, 10.157, 16.949], [9.957, 9.713, 21.182], [3.599, 7.653, 21.232], [6.83, 7.157, 17.524], [3.038, 4.542, 19.076], [5.883, 10.42, 23.522], [5.857, 5.3, 17.513], [0.849, 9.365, 14.426], [-0.032, 2.516, 19.68], [10.092, 4.652, 17.474], [3.825, 7.991, 18.958], [3.579, 1.966, 17.134], [7.415, 4.989, 18.688], [7.631, 4.177, 22.629], [4.644, 3.703, 17.968], [6.162, 0.802, 21.217], [7.246, 2.037, 18.855], [2.336, 5.306, 17.253], [6.393, 2.616, 23.112], [9.024, 5.909, 22.642], [3.549, 0.804, 21.268], [3.75, 5.891, 23.153], [0.71, 6.352, 18.028], [2.425, 1.0, 22.915], [3.94, 2.962, 15.411], [10.086, 5.217, 12.695], [9.263, 1.699, 14.949], [7.609, 4.019, 16.098], [5.336, 5.809, 15.629], [0.192, 4.723, 14.612], [5.248, 1.0, 17.438], [6.602, 4.554, 14.232], [2.565, 4.736, 15.0], [2.492, 0.379, 17.817], [7.165, 1.814, 16.469], [1.984, 8.117, 18.307], [8.266, 1.67, 13.064], [2.331, 9.191, 16.401], [1.749, 5.988, 19.75], [4.681, 4.004, 13.083], [8.462, 3.808, 13.025], [4.32, 1.473, 13.666], [8.472, 6.694, 11.645], [6.209, 8.15, 15.717], [2.324, 2.753, 18.592]]}, "notes_on_the_results": {"known_limit": "Where our DFT code holds a lanthanide's 4f shell in the core, it uses pslibrary's PAW files with an added f projector. That projector was set by agreement with VASP, so a repeat in VASP isn't wholly independent. "}, "run_times": ["melt and quench of 2 cells with the learned potential PET-MAD, 64 runs (164 atoms): 2,496 to 7,906 s each on 4 vCPUs (AMD EPYC, Intel Xeon).", "r²SCAN relaxation in our DFT code, 128 runs (164 atoms): 144 to 1,318 s each on 16 vCPUs (AMD EPYC, Intel Xeon).", "HSE06 single point in our DFT code, 4 runs (164 atoms): 440 to 667 s each on 16 vCPUs (AMD EPYC)."]}